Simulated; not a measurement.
{"formula": "YAlF6", "space_group": "Fm-3m", "property": "electric field gradients and quadrupole couplings", "method": {"name": "r²SCAN", "program": "dft", "known_error": "In our tests on 74 crystals, 83 quadrupole couplings of various elements lay typically 10% from the measured ones, and within 25% four times in five, though small ones can be far off."}, "notes": ["The gradients are for atoms at rest. Vzz is the tensor's principal value of largest size.", "The remaining notes are on the crystal's structure and ground state.", "The gap of a halide in r²SCAN is typically 25 to 35% too narrow, by our tests."], "values": {"sites": {"Y": {"Vzz_1e21_V_per_m2": 0.0}, "Al": {"Vzz_1e21_V_per_m2": 0.0}, "F": {"Vzz_1e21_V_per_m2": 8.18, "asymmetry": 0.0, "Vzz_axis": "along ⟨100⟩ (towards a neighbouring Al)"}}}, "structure": {"cell": {"a": 7.949}, "sites": [["Y", "4a", 0, 0, 0], ["Al", "4b", 0.5, 0.5, 0.5], ["F", "24e", 0.273, 0, 0]], "relaxed_in": "r²SCAN", "starting_structure": "a calculated one from the Alexandria database"}, "ground_state": {"method": "r²SCAN", "program": "dft", "energy_above_hull_meV_per_atom": 43, "magnetic_order": "none"}, "notes_on_the_results": {"notes": ["Among the atoms of F, Vzz lies along 3 different directions.", "By Löwdin's projections, F's p orbital along the axis of Vzz holds 1.82 electrons, and the two across it 1.92 each on average. These counts move charge from anions to cations, so they compare only between sites with like neighbours, and to about 0.03 electron. In our tests an imbalance of under 0.2 electron followed the gradient poorly."]}, "run_times": {"this_property": ["r²SCAN single point with electric field gradients (8 atoms, 7×7×7 k-mesh): 4 s on 4 vCPUs (AMD EPYC).", "r²SCAN single point (8 atoms, 7×7×7 k-mesh): 3 s on 4 vCPUs (AMD EPYC).", "Together these used 28 vCPU-seconds."]}}